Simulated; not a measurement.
{"material": "Ru3Al2B2", "space_group": "Cmmm (65)", "method": "Plane-wave PAW DFT in our DFT code, on a perfect, fully ordered crystal, which may really be disordered, or stable only at another pressure or temperature. The main method, r²SCAN, relaxed it at 0 K within its space group, and searched its primitive cell for a lower electronic or magnetic state. Its Fermi surface is in r²SCAN, PBEsol, LAK (the meta-GGA of Lebeda, Aschebrock and Kümmel), HSE06 and r²SCAN with spin–orbit coupling, all from that structure and any moments, with no further search. Spin–orbit coupling is left out unless it's named. The interpolated bands were cut into sheets at a row of energies, for a thermal mean at 295 K, and Chambers's formula was summed over the electrons' semiclassical orbits on them, without magnetic breakdown. Except in any section on phonons, the scattering isn't calculated. Every state is assumed to have either the same mean free path λ or the same relaxation time, whose size then cancels from the weak-field Hall coefficient.", "definitions": "The Hall tensor R is that of E = (R B) × J, and is negative for electrons. Its mean is a third of its trace. The Hall density is 1/|eR|, from that mean, and counts the carriers only for a single round pocket. ρλ is the resistivity times an equal path, and its mean is that of the mean conductivity. The Hall mobility is the size of the mean R over the mean resistivity, so in an anisotropic metal it mixes directions. It's left out where the anisotropy is extreme, or puts it above the mobility for every choice of axes. The ballistic conductance is per area of the named plane. x lies along a, y in the plane of a and b, and z at right angles to both.", "tests": "Our tests, as shares of a Hall tensor's largest component (or of 0.5e-10 m³/C, if that is more), for assumed scattering: in the main method, finer meshes and sheets moved about 4,000 metals' tensors at 0 K by a median 0.3%, about one in 100 by over 10%, and the worst by 56%. Our own sum over the triangles stands in for the orbits where the usual sheets failed, where ρλ differs over tenfold between directions, or where the tensors at 0 and 295 K lie very far apart. In PBEsol, VASP with BoltzTraP2 repeated 131 cells of up to 8 atoms within a median 2.5% for equal paths and 5% for equal times, though a tenth were over about 20% off, and the worst 73%. The finer settings moved the mean transverse magnetoresistance at 100 T nm by a median 0.3% of itself and up to 20%, where it's over 0.001%. HSE06's k-mesh is twice as coarse as the others', and neither it nor the phonons' meshes were tested.", "lab_check": "Our Hall coefficients missed their lab check, which was fixed beforehand for equal paths. In 15 nonmagnetic compounds at room temperature, two of them silicides and none an aluminide, the main method's differed from the measured ones by a median 59%, with one sign wrong, and 5 of 14 elements' signs were wrong too. For equal times the compounds' differed by 57%, with no sign wrong. With the phonons' own scattering they differed by 39%, with no sign wrong, in the 14 that gave a value. Most of the measurements are of films or were read off figures, and three doubtful ones were left out. Other studies of three of our worst misses, which we looked for only afterwards, differ from those used by up to tenfold and lie nearer to ours, so these figures may overstate our errors up to twofold.", "doubts": ["Some of these results are doubtful; see the notes after them."], "with_the_phonons'_scattering": {"method": "The linearised Boltzmann equation was solved at 295 K, at each functional's own 0 K lattice and without spin–orbit coupling, with harmonic phonons and their couplings from density-functional perturbation theory. It leaves out thermal expansion, anharmonicity, defects and all other scattering. The mean free path is ρλ over the resistivity, averaged over three axes.", "doubts": ["Some of these results are doubtful; see the notes after them."], "by_method": {"r²SCAN": {"Hall_coefficient_1e-10_m3_C": {"field along a": 3.34, "field along b": 23.0, "field along c": 7.29, "mean": 11.2}, "resistivity_uohm_cm": {"along a": 38.4, "along b": 87.0, "along c": 34.6, "mean": 45.1}, "mean_free_path_nm": 3.12, "Hall_mobility_cm2_V_s": 25.0, "cell_lengths_A": [3.023, 17.646, 2.92]}}, "the_resistivity's_lab_check": "This method missed its lab check. At room temperature the main method differed from the measured phonon-limited resistivities of 10 compounds by a factor of 1.6 on average (7 too low). Studies of one compound can differ by 70%. It differed from 16 less certain values, most of which include defects' resistance, by a factor of 1.9 on average (15 too low).", "notes_on_the_results": {"doubts": ["In r²SCAN the program warned that its phonons hadn't converged with their meshes."]}}, "Hall_coefficient_at_295_K_for_assumed_scattering_1e-10_m3_C": {"r²SCAN": {"equal_mean_free_paths": {"field along a": 0.487, "field along b": 0.945, "field along c": 0.023, "mean": 0.485}, "equal_relaxation_times": {"field along a": 1.51, "field along b": 2.09, "field along c": 3.9, "mean": 2.5}}, "PBEsol": {"equal_mean_free_paths": {"field along a": 0.572, "field along b": 0.812, "field along c": 0.724, "mean": 0.703}, "equal_relaxation_times": {"field along a": 1.18, "field along b": 1.95, "field along c": 3.73, "mean": 2.28}}, "LAK": {"equal_mean_free_paths": {"field along a": 0.38, "field along b": 1.28, "field along c": -0.869, "mean": 0.262}, "equal_relaxation_times": {"field along a": 1.74, "field along b": 2.28, "field along c": 4.08, "mean": 2.7}}, "HSE06": {"equal_mean_free_paths": {"field along a": 1.09, "field along b": 2.16, "field along c": -0.202, "mean": 1.01}, "equal_relaxation_times": {"field along a": 2.01, "field along b": 3.04, "field along c": 4.17, "mean": 3.07}}, "r²SCAN with spin–orbit coupling": {"equal_mean_free_paths": {"field along a": 0.377, "field along b": 0.937, "field along c": 0.072, "mean": 0.462}, "equal_relaxation_times": {"field along a": 1.16, "field along b": 1.95, "field along c": 3.89, "mean": 2.33}}}, "its_mean_for_equal_paths": {"sign": "All 5 methods with a value have it positive, though they share that assumption.", "range_across_methods_1e-10_m3_C": 0.748, "as_percent_of_their_mean_size": 130.0}, "from_that_mean": {"r²SCAN": {"sign": "as of holes", "Hall_density_1e22_per_cm3": 12.9, "Hall_density_per_atom": 1.43, "Hall_mobility_for_each_nm_of_path_cm2_V_s": 0.333}, "PBEsol": {"sign": "as of holes", "Hall_density_1e22_per_cm3": 8.88, "Hall_density_per_atom": 0.988, "Hall_mobility_for_each_nm_of_path_cm2_V_s": 0.489}, "LAK": {"sign": "as of holes", "Hall_density_1e22_per_cm3": 23.8, "Hall_density_per_atom": 2.65, "Hall_mobility_for_each_nm_of_path_cm2_V_s": 0.176}, "HSE06": {"sign": "as of holes", "Hall_density_1e22_per_cm3": 6.15, "Hall_density_per_atom": 0.684, "Hall_mobility_for_each_nm_of_path_cm2_V_s": 0.641}, "r²SCAN with spin–orbit coupling": {"sign": "as of holes", "Hall_density_1e22_per_cm3": 13.5, "Hall_density_per_atom": 1.5, "Hall_mobility_for_each_nm_of_path_cm2_V_s": 0.313}}, "by_band_in_r²SCAN_for_equal_paths": {"about": "The bands near the Fermi level, upwards in energy, but for those with next to no part. Two that a screw axis sticks together on a face of the zone count as one.", "bands": [{"percent_of_the_conductivity": 5.1, "part_of_the_mean_Hall_coefficient_1e-10_m3_C": 0.353}, {"percent_of_the_conductivity": 18.6, "part_of_the_mean_Hall_coefficient_1e-10_m3_C": 0.736}, {"percent_of_the_conductivity": 35.4, "part_of_the_mean_Hall_coefficient_1e-10_m3_C": 0.742}, {"percent_of_the_conductivity": 30.2, "part_of_the_mean_Hall_coefficient_1e-10_m3_C": -0.442}, {"percent_of_the_conductivity": 10.7, "part_of_the_mean_Hall_coefficient_1e-10_m3_C": -0.902}]}, "magnetoresistance": {"about": "The rise of the resistivity in a field, in % and to no finer than 0.001, for equal paths. It depends only on the field times the path. A mean is over fields and currents along x, y and z. These values have no lab check.", "transverse_mean": {"r²SCAN": {"100 T nm": 0.86, "1000 T nm": 34.0}, "PBEsol": {"100 T nm": 0.88, "1000 T nm": 34.0}, "LAK": {"100 T nm": 0.87, "1000 T nm": 34.0}, "HSE06": {"100 T nm": 0.9, "1000 T nm": 33.0}, "r²SCAN with spin–orbit coupling": {"100 T nm": 0.77, "1000 T nm": 34.0}}, "longitudinal_mean": {"r²SCAN": {"100 T nm": 0.26, "1000 T nm": 7.4}, "PBEsol": {"100 T nm": 0.28, "1000 T nm": 7.7}, "LAK": {"100 T nm": 0.26, "1000 T nm": 6.7}, "HSE06": {"100 T nm": 0.25, "1000 T nm": 6.5}, "r²SCAN with spin–orbit coupling": {"100 T nm": 0.21, "1000 T nm": 6.9}}, "in_r²SCAN_at_100_T_nm": {"field along x": {"current along x": 0.2, "current along y": 1.2, "current along z": 0.37}, "field along y": {"current along x": 1.1, "current along y": 0.46, "current along z": 0.67}, "field along z": {"current along x": 0.48, "current along y": 1.4, "current along z": 0.12}}}, "Fermi_surface": {"r²SCAN": {"rho_lambda_1e-16_ohm_m2": {"along a": 13.3, "along b": 21.7, "along c": 11.8, "mean": 14.6}, "mean_speed_1e5_m_s": 4.81, "ballistic_conductance_1e15_S_m2": {"(001)": 0.577, "(100)": 0.564, "(010)": 0.362, "(110)": 0.557, "(101)": 0.556, "(011)": 0.576, "(111)": 0.554}}, "PBEsol": {"rho_lambda_1e-16_ohm_m2": {"along a": 13.1, "along b": 20.8, "along c": 11.8, "mean": 14.4}, "mean_speed_1e5_m_s": 4.53, "ballistic_conductance_1e15_S_m2": {"(001)": 0.583, "(100)": 0.569, "(010)": 0.377, "(110)": 0.562, "(101)": 0.56, "(011)": 0.581, "(111)": 0.559}}, "LAK": {"rho_lambda_1e-16_ohm_m2": {"along a": 13.7, "along b": 23.6, "along c": 11.7, "mean": 14.9}, "mean_speed_1e5_m_s": 5.02, "ballistic_conductance_1e15_S_m2": {"(001)": 0.574, "(100)": 0.55, "(010)": 0.339, "(110)": 0.543, "(101)": 0.551, "(011)": 0.572, "(111)": 0.549}}, "HSE06": {"rho_lambda_1e-16_ohm_m2": {"along a": 15.6, "along b": 26.2, "along c": 11.5, "mean": 15.8}, "mean_speed_1e5_m_s": 6.78, "ballistic_conductance_1e15_S_m2": {"(001)": 0.56, "(100)": 0.494, "(010)": 0.303, "(110)": 0.488, "(101)": 0.531, "(011)": 0.558, "(111)": 0.529}}, "r²SCAN with spin–orbit coupling": {"rho_lambda_1e-16_ohm_m2": {"along a": 13.5, "along b": 22.2, "along c": 11.9, "mean": 14.8}, "mean_speed_1e5_m_s": 4.7, "ballistic_conductance_1e15_S_m2": {"(001)": 0.573, "(100)": 0.556, "(010)": 0.355, "(110)": 0.549, "(101)": 0.549, "(011)": 0.571, "(111)": 0.548}}}, "at_0_K": {"Hall_coefficient_1e-10_m3_C": {"r²SCAN": {"equal_mean_free_paths": {"field along a": 0.307, "field along b": 1.01, "field along c": -0.04, "mean": 0.426}, "equal_relaxation_times": {"field along a": 1.55, "field along b": 2.05, "field along c": 3.78, "mean": 2.46}}}, "largest_change_of_a_component_with_finer_meshes_and_sheets_in_r²SCAN": {"equal_mean_free_paths": {"1e-10_m3_C": 0.004, "percent_of_the_largest_component": 0.4}, "equal_relaxation_times": {"1e-10_m3_C": 0.009, "percent_of_the_largest_component": 0.2}}}, "copper_calculated_likewise": {"Hall_coefficient_at_295_K_1e-10_m3_C": {"with_the_phonons'_scattering": {"r²SCAN": -0.399, "PBEsol": -0.389, "RPBE": -0.477}, "equal_mean_free_paths": {"r²SCAN": -0.357, "PBEsol": -0.358, "LAK": -0.35, "HSE06": -0.375}, "equal_relaxation_times": {"r²SCAN": -0.452, "PBEsol": -0.453, "LAK": -0.444, "HSE06": -0.472}}, "transverse_magnetoresistance_at_100_T_nm_percent": {"r²SCAN": 0.027, "PBEsol": 0.027, "LAK": 0.027, "HSE06": 0.028}}, "structure_in_r²SCAN": {"conventional_cell": {"lengths_A": [3.0233, 17.6458, 2.9203], "angles_deg": [90.0, 90.0, 90.0]}, "primitive_vectors_A": [[1.5116, -8.8229, 0.0], [1.5116, 8.8229, 0.0], [0.0, 0.0, 2.9203]], "fractional_sites": [["Ru", 0.0, 0.0, 0.0], ["Ru", 0.825, 0.175, 0.0], ["Ru", 0.175, 0.825, 0.0], ["Al", 0.579, 0.421, 0.5], ["Al", 0.421, 0.579, 0.5], ["B", 0.7221, 0.2779, 0.5], ["B", 0.2779, 0.7221, 0.5]]}, "notes_on_the_results": {"doubts": ["In HSE06 the program warned of a possible lower state, with a gap or unpaired spins, though true metals can get that warning too. None was searched for.", "In r²SCAN its bands' parts of the mean Hall coefficient for equal paths nearly cancel, so unequal scattering could change even its sign."]}, "run_times": ["r²SCAN relaxation of the crystal, with a search for lower electronic states, in our DFT code (7 atoms): 173 s on 32 vCPUs (AMD EPYC).", "r²SCAN Fermi sheets at 295 K, with their orbits in a magnetic field, in our DFT code (7 atoms): 277 s on 16 vCPUs (AMD EPYC).", "r²SCAN Fermi sheets at 0 K, with their orbits in a magnetic field, in our DFT code, 2 runs (7 atoms): 23 to 75 s each on 16 vCPUs (AMD EPYC).", "PBEsol Fermi sheets at 295 K, with their orbits in a magnetic field, in our DFT code (7 atoms): 165 s on 16 vCPUs (AMD EPYC).", "LAK Fermi sheets at 295 K, with their orbits in a magnetic field, in our DFT code (7 atoms): 123 s on 16 vCPUs (AMD EPYC).", "HSE06 Fermi sheets at 295 K, with their orbits in a magnetic field, in our DFT code (7 atoms): 137 s on 16 vCPUs (AMD EPYC).", "r²SCAN with spin–orbit coupling Fermi sheets at 295 K, with their orbits in a magnetic field, in our DFT code (7 atoms): 167 s on 16 vCPUs (AMD EPYC).", "r²SCAN phonons and their Hall coefficient, in our DFT code (7 atoms): 7,208 s on 32 vCPUs (AMD EPYC)."]}